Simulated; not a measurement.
{"formula": "In2Te", "space_group": "P-3m1", "property": "band gap", "method": {"name": "HSE06, without phonons or spin–orbit coupling, but for the values that name the coupling", "program": "dft", "known_error": "In our tests HSE06 closed several narrow gaps, of up to 0.3 eV, and an optical one of 0.75 eV. A zero can also be false where the real crystal has a lower symmetry."}, "notes": ["The calculation keeps the crystal's symmetry, so it could miss a gap that needs orbitals or charges to order, or atoms to pair."], "structure": {"cell": {"a": 4.361, "c": 5.489}, "sites": [["In", "2d", "1/3", "2/3", 0.3312], ["Te", "1a", 0, 0, 0]], "relaxed_in": "r²SCAN+rVV10", "starting_structure": "a calculated one, made by putting other elements into a structure from the Materials Project or the Crystallography Open Database and relaxing it with the learned potential PET-OMat"}, "values": {"band_gap_eV": 0.0, "band_gap_with_spin_orbit_eV": 0.0}, "ground_state": {"method": "r²SCAN+rVV10", "program": "dft", "energy_above_hull_meV_per_atom": 24, "band_gap_eV": 0.0, "band_gap_with_spin_orbit_eV": 0.0, "magnetic_order": "none"}, "notes_on_the_results": {"notes": ["When HSE06 is made self-consistent with spin–orbit coupling, there is still no gap."]}, "run_times": {"this_property": ["HSE06 single point with band energies (3 atoms, 144 k-points, bands at 3 k-points): 39 s on 16 vCPUs (AMD EPYC).", "r²SCAN+SOC single point with band energies (3 atoms, 288 k-points, with a search for the band edges over many further k-points): 8 s on 4 vCPUs (AMD EPYC).", "HSE06+SOC single point with band energies (3 atoms, 144 k-points, bands at 1 k-point): 61 s on 16 vCPUs (AMD EPYC).", "r²SCAN single point, 2 runs (3 atoms): 4 s (135 k-points) and 8 s (2,250 k-points) on 4 vCPUs (AMD EPYC).", "r²SCAN single point with band energies (3 atoms, 486 k-points, bands at 231 k-points): 8 s on 4 vCPUs (AMD EPYC).", "Together these used 29 vCPU-minutes."]}}